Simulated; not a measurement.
{"formula": "C18H32Cl2N2O4", "space_group": "P-1", "property": "spin–orbit splittings at the band edges", "method": {"name": "r²SCAN with spin–orbit coupling", "program": "dft", "known_error": "In our tests on 11 semiconductors with no atom heavier than tellurium, r²SCAN's split-off energies were typically 5% under the measured ones (in Carrier and Wei, arXiv:cond-mat/0403409), while its gaps are usually too narrow, and its spin splittings have had only one test against measurement (Sakano et al., arXiv:1205.3005)."}, "notes": ["The bands, and so the gap, were made self-consistent with spin–orbit coupling, with no atom moved.", "The crystal has an inversion, which with time reversal keeps every level twofold, so no band's spins are split.", "Coordinates of k are in the reciprocal axes of the conventional cell."], "caution": "The crystal's structure or ground state is in some doubt; see the notes after the results.", "values": {"r²SCAN_gap_without_the_coupling_eV": 1.84, "r²SCAN_gap_with_the_coupling_eV": 1.84, "valence_top_at": "zone-boundary point k = (0, 0.5, 0.5)", "conduction_bottom_at": "zone-boundary point k = (0, 0.5, 0.5)", "valence_spin_splitting_meV": 0, "valence_spin_splitting_coefficient_α_eV_Å": 0, "conduction_spin_splitting_meV": 0, "conduction_spin_splitting_coefficient_α_eV_Å": 0}, "structure": {"cell": {"a": 7.435, "b": 8.564, "c": 9.1, "alpha": 64.23, "beta": 70.62, "gamma": 81.43}, "sites": [["C", "2i", 0.0435, 0.1752, 0.3672], ["C", "2i", 0.0509, 0.2673, 0.9064], ["C", "2i", 0.1325, 0.865, 0.4722], ["C", "2i", 0.1442, 0.7598, 0.0969], ["C", "2i", 0.1604, 0.0375, 0.3478], ["C", "2i", 0.1894, 0.3489, 0.591], ["C", "2i", 0.3014, 0.1837, 0.6017], ["C", "2i", 0.3433, 0.5321, 0.8441], ["C", "2i", 0.3582, 0.4247, 0.7452], ["H", "2i", 0.0395, 0.3191, 0.9995], ["H", "2i", 0.0459, 0.3423, 0.5872], ["H", "2i", 0.1329, 0.1468, 0.9401], ["H", "2i", 0.0942, 0.5138, 0.7119], ["H", "2i", 0.139, 0.8326, 0.1711], ["H", "2i", 0.2156, 0.636, 0.1486], ["H", "2i", 0.2242, 0.0688, 0.7062], ["H", "2i", 0.2324, 0.8323, 0.9663], ["H", "2i", 0.2581, 0.4608, 0.4771], ["H", "2i", 0.2658, 0.4658, 0.9794], ["H", "2i", 0.2757, 0.657, 0.788], ["H", "2i", 0.3257, 0.1698, 0.483], ["H", "2i", 0.4248, 0.2987, 0.7985], ["H", "2i", 0.4406, 0.1859, 0.6163], ["H", "2i", 0.4418, 0.4935, 0.613], ["H", "2i", 0.487, 0.5579, 0.8351], ["O", "2i", 0.0715, 0.3313, 0.2652], ["O", "2i", 0.2379, 0.7406, 0.4635], ["N", "2i", 0.1683, 0.3944, 0.7378], ["Cl", "2i", 0.3645, 0.0837, 0.1715]], "relaxed_in": "r²SCAN+rVV10", "starting_structure": "a measured one from the Crystallography Open Database"}, "ground_state": {"method": "r²SCAN+rVV10", "program": "dft", "energy_above_hull_meV_per_atom": 180, "magnetic_order": "none"}, "notes_on_the_results": {"notes": ["Without the coupling, neither edge is a threefold level that lies clear of the other bands, so no split-off energy is given.", "The remaining notes are on the crystal's structure and ground state.", "Its volume ends 5% smaller than in the measured structure from which it began. The calculation leaves out thermal and zero-point expansion.", "In our tests on crystals of molecules, so narrow a gap in r²SCAN+rVV10 was typically 25 to 40% narrower than HSE06's, which may itself be too narrow."]}, "run_times": {"this_property": ["r²SCAN single point, 2 runs (58 atoms): 10 s (3×3×3 k-mesh) and 16 s (80 k-points) on 16 vCPUs (AMD EPYC).", "r²SCAN single point with band energies, 2 runs (58 atoms, 3×3×3 k-mesh): 14 s (bands at 46 k-points) and 19 s (bands at 106 k-points) on 16 vCPUs (AMD EPYC).", "r²SCAN+SOC single point with band energies (58 atoms, 3×3×3 k-mesh, with a search for the band edges over many further k-points): 21 s on 16 vCPUs (AMD EPYC).", "Together these used 21 vCPU-minutes."]}}